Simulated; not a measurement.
{"formula": "MgTi2", "space_group": "Cmcm", "property": "relaxed structure and formation energy", "method": {"name": "r²SCAN", "program": "dft", "known_error": "On alloys and other crystals with few anions or none in our tests, it missed measured formation enthalpies by 0.05 eV per atom and volumes by 1.5% on average. Its competing phases and elements may have used any of our builds. Put on one zero, their energies agreed within 0.13 meV per atom in nine of ten, but about one magnetic run in fifty ended in another state."}, "notes": ["A learned potential took the relaxation's first steps, and DFT finished it. No distortion of lower symmetry was looked for, except any that an order of spins or orbitals brings, so the crystal may be unstable against one.", "The hull is built from a list of measured and predicted phases of these elements, in the same method. Most of those were relaxed by a learned potential and then loosely by DFT, which in a few left the potential's cell as it was.", "In our tests the cohesive energies of 22 transition metals missed by 0.4 eV per atom on average, and a compound carries its elements' errors in proportion.", "The states at the Fermi level are averaged over about 0.1 eV.", "A label such as Ti1 counts that element's sites, in the structure's order.", "The formation energy is relative to hcp Mg and ω-Ti (lower in r²SCAN than its usual form).", "The relaxed crystal is itself among the listed phases, one from the Materials Project.", "r²SCAN can give a metal moments that are too large, or that the real one lacks, and can choose the wrong order."], "caution": "Some of these results are doubtful; see the notes after them.", "structure": {"cell": {"a": 2.877, "b": 16.264, "c": 4.829}, "sites": [["Mg", "4c", 0, 0.0507, 0.25], ["Ti", "4c", 0, 0.3709, 0.25], ["Ti", "4c", 0, 0.7212, 0.25]], "relaxed_in": "r²SCAN", "before_relaxation": {"source": "a calculated one from the Open Quantum Materials Database", "space_group": "Cmcm", "cell": {"a": 2.87, "b": 16.004, "c": 4.857}, "sites": [["Mg", "4c", 0, 0.0518, 0.25], ["Ti", "4c", 0, 0.3711, 0.25], ["Ti", "4c", 0, 0.7245, 0.25]]}}, "values": {"formation_energy_eV_per_atom": 0.071, "energy_above_hull_meV_per_atom": 71, "cohesive_energy_eV_per_atom": 3.62, "band_gap_eV": 0.0, "states_at_fermi_level_per_eV_per_atom": 0.44, "unenhanced_sommerfeld_coefficient_mJ_per_K2_per_mol_of_atoms": 1.04, "density_g_per_cm3": 3.53, "volume_Å3_per_atom": 18.83, "magnetic_order": "antiferromagnetic", "kind_of_order_is_decided_in_this_method": true, "net_moment_μB_per_formula_unit": 0.0, "dimensions_of_bonding": 3, "is_polar": false, "nearest_neighbours_Å": {"Ti–Ti": 2.83, "Mg–Mg": 2.88}, "neighbours": {"Mg": "4 Mg (2 at 2.88 and 2 at 2.92 Å) and 8 Ti (4 at 3.09, 2 at 3.12 and 2 at 3.26 Å) [anticuboctahedron]", "Ti1": "6 Ti (2 at 2.83, 2 at 2.84 and 2 at 2.88 Å) and 6 Mg (4 at 3.09 and 2 at 3.26 Å) [anticuboctahedron]", "Ti2": "10 Ti at 2.83 to 2.96 Å and 2 Mg at 3.12 Å [anticuboctahedron]"}, "lowest_mixture_of_other_formulas": [{"formula": "Ti", "share_of_atoms": 0.667}, {"formula": "Mg", "share_of_atoms": 0.333}], "energy_above_that_mixture_meV_per_atom": 71}, "notes_on_the_results": {"notes": ["Another structure of this formula, one built by analogy with a form of Ti₂Zn, in space group I4/mmm, lies 39 meV per atom below the crystal. That structure has a formation energy of 0.032 eV per atom and 18.8 Å³ per atom, and is listed with 3 atoms in its primitive cell. On its own mesh of k-points, that structure's gap is zero in r²SCAN.", "In its magnetic order, a distortion shifts atoms by up to 0.02 Å, which is averaged out in the structure that is given."]}, "run_times": {"relaxation_and_ground_state": ["The learned potential PET-MAD, first guess at the structure, which DFT may not use (6 atoms): 20 s on 4 vCPUs (Intel Xeon).", "r²SCAN single point, 9 runs: from 5 s (6 atoms, 336 k-points, light settings) to 37 s (6 atoms, 336 k-points, spin-polarised, light settings) on 4 vCPUs, summing to 3.1 min.", "r²SCAN single point, 9 runs (spin-polarised): from 7 s (12 atoms, 160 k-points, light settings) to 87 s (24 atoms, 240 k-points) on 16 vCPUs, summing to 3.4 min.", "r²SCAN relaxation, 3 runs (spin-polarised, 5 steps): from 16 s (6 atoms, 360 k-points) to 93 s (24 atoms, 100 k-points) on 16 vCPUs (Intel Xeon), summing to 2.2 min.", "r²SCAN single point with band energies (12 atoms, 480 k-points, bands at 261 k-points, spin-polarised): 49 s on 16 vCPUs (Intel Xeon).", "Together these used 1.9 vCPU-hours."]}}